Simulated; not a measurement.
{"subject": "rutile GeO₂ with Sb on 4.17% of the Ge sites (1.5×10²¹ cm⁻³)", "series": ["Dopants on 4.17% of the Ge sites of rutile GeO₂ (1.5×10²¹ cm⁻³)", "Sb on Ge in rutile GeO₂"], "host": {"name": "rutile GeO₂", "space_group": "P4_2/mnm", "conventional_vectors_ang": {"a": [4.412, 0.0, 0.0], "b": [0.0, 4.412, 0.0], "c": [0.0, 0.0, 2.87]}, "about": "Its lattice was relaxed beforehand in our DFT code, with r²SCAN.", "conduction_edge_at": "Γ", "valence_edge_at": "Γ"}, "cell": {"about": "One neutral dopant in a periodic cell with the undoped lattice, so the dopants form an ordered array, all of them substitutional, with no pairs, clusters or compensating defects. It doesn't show whether so much can be dissolved, or how much of it would be active in a real sample. In particular, one neutral dopant can't form a negative DX centre by taking another's electron.", "formula": "Ge23O48Sb", "nearest_dopants_apart_ang": 8.8, "vectors_ang": [[0.0, 8.823, 0.0], [-8.823, 0.0, 0.0], [4.412, 4.412, 8.61]]}, "structure": {"method": "r²SCAN in VASP 6.6.1 (our patched build), on a k-mesh of 3×3×3, through Γ, with our own optimiser. PBEsol first relaxed 6 starts with no symmetry in a cell of 72 atoms: the dopant on its site, with its neighbours moved out or in, with a bond broken in either of two ways, and shaken. r²SCAN then relaxed the lowest few there, each with the symmetry that it nearly had, and the best once more with no symmetry and a bond stretched. A form with less symmetry is taken only if it's lower by about 0.03 eV. In r²SCAN, a dopant whose valence differs from the replaced atom's began with a moment, and unless one is given lost it, or was lower without it. A hybrid's own relaxation, which wasn't run, might trap a carrier that this leaves free.", "site": "Ge site, beside 6 O", "point_group": "mmm", "keeps_the_site's_symmetry": true, "dopant's_move_ang": 0.0, "bonds_ang": ["O 1.962", "O 1.962", "O 1.962", "O 1.962", "O 1.967", "O 1.967"], "the_replaced_atom's_bonds_ang": ["O 1.878", "O 1.878", "O 1.878", "O 1.878", "O 1.908", "O 1.908"], "atoms_near_the_dopant_ang": ["Sb 0.000 0.000 0.000", "O -0.882 0.882 1.514", "O -0.882 0.882 -1.514", "O 0.882 -0.882 1.514", "O 0.882 -0.882 -1.514", "O 1.391 1.391 0.000", "O -1.391 -1.391 0.000", "Ge 0.000 0.000 -2.936", "Ge 0.000 0.000 2.936", "O -3.043 1.335 0.000", "O -1.335 3.043 0.000", "O 1.335 -3.043 0.000", "O 3.043 -1.335 0.000", "O 1.351 1.351 -2.870", "O -1.352 -1.351 2.870", "O -1.351 -1.351 -2.870", "O 1.352 1.351 2.870", "Ge -2.236 2.236 1.446", "Ge -2.236 2.236 -1.446", "Ge 2.236 -2.236 1.446", "Ge 2.236 -2.236 -1.446", "Ge 2.238 2.238 1.455", "Ge 2.238 2.238 -1.455", "Ge -2.238 -2.238 1.455", "Ge -2.238 -2.238 -1.455", "O 0.866 3.557 1.435", "O 3.557 0.866 1.435", "O 0.866 3.557 -1.435", "O 3.557 0.866 -1.435", "O -3.557 -0.866 1.435", "O -0.866 -3.557 1.435", "O -3.557 -0.866 -1.435", "O -0.866 -3.557 -1.435"]}, "lattice_strain": {"method": "r²SCAN in VASP 6.6.1 (our patched build): the doped cell's stress, less the undoped cell's and corrected for the plane waves' cutoff and the forces left on its atoms, over the host's stiffness. This is the strain that would free the cell, to first order, averaged over the dopant's orientations. It includes the free carriers' own effect. The bands below are at the undoped lattice, and the gap's further change is the undoped host's under this strain, in r²SCAN.", "known_error": "Against measured lattices, for 17 dopants in Si, Ge, diamond, GaAs, GaSb and two oxides, the median error in the strain over the dopants' density was 0.25 Å³, or 9%, with every sign right, which passed our check. In those oxides, Nb's in SrTiO₃ was 1% too large, and Sn's in In₂O₃ 37% too small. It has no layered host.", "mean_linear_strain_percent": 0.686, "by_axis_percent": {"across c": 0.609, "along c": 0.84}, "linear_strain_over_the_dopants'_density_ang3": 4.6, "gap's_further_change_eV": -0.293}, "bands": {"method": "Each method is a self-consistent run in VASP 6.6.1 (our patched build) on the structure above, with a Gaussian smearing of 0.08 eV and no spin–orbit coupling. Our own script unfolds its orbitals by projecting them on the host's Bloch states. A doped cell's band edge is where most of the weight of the host's edge state has gone, so the dopant's own states may lie in the gap beyond it. Where the dopant splits degenerate states, an edge or valley is the mean of those that fold onto one k-point of the cell. Changes are from the same cell with no dopant, and an edge's own shift is against the mean potential at the cores of the host's atoms beyond the dopant's neighbours. A share on an atom is that of the weight within all the atoms' spheres. Carriers count as free where over half of their orbital (or 35%, if that gives a whole number of them) lies on the host's few states nearest the edge, or nearly all on its nearest dozen, and the edge itself holds some. Two filled orbitals that share one such state evenly count as one. The plane waves reach 430 eV, with the PAW files Ge_d_GW, O_GW and Sb_GW. The undoped host's Fermi surface for that many carriers comes from fine k-meshes of its primitive cell, in the same method, at 0 K, and gives the rigid bands' values. The unfolded band's shift and slope at one pair of k-points then give the values with the dopant, and those with the same carriers in a uniform background in its place. Those points lie away from the array's Bragg planes, on HSE06's surface for the nearest of 0.5, 1, 2 or 3 carriers in the cell. An ordered array also slows an orbital just by mixing in the host's states that it folds nearby, as a random alloy wouldn't. So the slope is divided by that which the same mixture of up to 14 of the nearest would have in the rigid bands. The Fermi level and the edges keep the array's repulsion between those states, except among nearly level ones, whose mean is taken. The optical mass is ne²/ε₀ωp², with ωp unscreened, so a measured plasma edge lies lower by about √ε∞. It has no enhancement by phonons. None of these functionals has the carriers' dynamical screening, which narrows a real doped crystal's gap, and only the hybrid has part of their exchange. The absorption edge is the lowest vertical transition that the carriers don't block, whether or not it's allowed, with no excitons or band tails. The band that holds no carriers is taken to shift as its edge does. The array folds host states near the conduction edge onto each other, and the dopant's self-consistent potential mixes them. The scattering potential is the root-mean-square matrix element between those that first become nearly level, about 1.54 eV from the edge and 0.73 Å⁻¹ apart, times the cell's volume. Where a second band is nearly level at the same wavevector, the mean includes the element with it too, which may be zero by symmetry. In the Born approximation the rate of scattering between them goes as its square. It isn't a mobility, and says nothing of scattering between other states. It's left out where the dopant mixes them strongly with further levels.", "known_error": "The masses missed our check against measured plasma energies: for 10 pairs of host and dopant, HSE06's median error was 32%, and the meta-GGAs' 19 to 34%. In HSE06, Mo in In₂O₃ got no mass, and counts as a miss. P in Ge was within 1%, Sn in In₂O₃ about 10% too light, C in GaAs 45% too heavy, and Nb in SrTiO₃ 65% too light. Two labs' masses for Al in ZnO themselves differ by a factor of 1.8. The rise of the absorption edge, or of the Fermi level over the valence edge, missed our check: for 10 donors in oxides and GaN, HSE06's was always above the measured one, by a median of 0.24 eV, or 82%, and the meta-GGAs' by 0.23 to 0.29 eV. It had the right order in 39 of the 41 pairs of one lab's samples that differ by over 0.05 eV. The gap's narrowing by carriers missed our check: for Si in β-Ga₂O₃ and Zn in GaAs, HSE06 gave only about 12% of that inferred from measurements, and the meta-GGAs about 5%. In our tests on F in ZnO and Al in Si, a cutoff of 620 eV with finer grids moved the meta-GGAs' change of gap, Fermi level and mass by at most 1%. For Al in 54 atoms of Si, a finer k-mesh moved HSE06's by 3%, 1% and under 1%. The array's shape matters. For 147 dopants in two shapes of cell, scaled to one concentration, r²SCAN's change of gap differed by a median of 0.012 eV (28% of it), and for one in ten by over 0.04 eV, or more than its own size. Between two shapes of cell, for 120 donors and acceptors in r²SCAN, the dopant's effect on the Fermi level differed by a median of 0.006 eV (2% of its depth), and for one in ten by over 0.04 eV (9%). Its effect on the mass differed by under 4% of the mass for nine in ten.", "HSE06, a screened hybrid": {"k_mesh": "2×2×2, shifted off Γ", "spin": "It was run without spin.", "outcome": "Each dopant gives 1 free electron to the host's conduction band, or 1.5×10²¹ cm⁻³.", "undoped_gap_eV": 3.72, "gap_change_eV": -0.193, "conduction_edge": {"shift_eV": -0.265, "weight_kept_percent": 98, "on_the_dopant_percent": 6.0}, "valence_edge": {"shift_eV": -0.072, "weight_kept_percent": 99, "on_the_dopant_percent": 0.0}, "free_electrons": {"with_the_dopant": {"fermi_level_above_the_conduction_edge_eV": 1.323, "fermi_level_above_the_valence_edge_eV": 4.851, "absorption_edge's_rise_eV": 1.368, "optical_mass_in_electron_masses": 0.444, "unscreened_plasma_energy_eV": 2.15}, "undoped_in_a_uniform_background": {"gap_change_eV": -0.132, "fermi_level_above_the_conduction_edge_eV": 1.353, "absorption_edge's_rise_eV": 1.459, "optical_mass_in_electron_masses": 0.455, "unscreened_plasma_energy_eV": 2.13}, "undoped_with_rigid_bands": {"fermi_level_above_the_conduction_edge_eV": 1.302, "absorption_edge's_rise_eV": 1.54, "optical_mass_in_electron_masses": 0.47, "optical_mass_by_axis": {"across c": 0.51, "along c": 0.407}, "unscreened_plasma_energy_eV": 2.09, "states_at_the_fermi_level_per_eV_cm3": 2.2e+21}}, "band_at_the_fermi_surface": {"slope_over_the_undoped_band's": 1.06, "with_only_the_seven_nearest_put_down_to_the_array": 1.05, "with_the_array's_own_slowing": 0.97, "weight_kept_percent": 90, "on_the_dopant_percent": 9.6, "mostly_in_its_shell": "s", "on_the_replaced_atom_when_undoped_percent": 2.4}, "scattering_potential_for_electrons_eV_ang3": 110.0, "notes": ["The dopant's effect on the Fermi level's depth is uncertain, as another method's note shows."]}, "r²SCAN, a meta-GGA": {"k_mesh": "4×4×4, shifted off Γ", "spin": "It was run without spin.", "outcome": "Each dopant gives 1 free electron to the host's conduction band, or 1.5×10²¹ cm⁻³.", "undoped_gap_eV": 2.453, "gap_change_eV": -0.046, "conduction_edge": {"shift_eV": -0.116, "weight_kept_percent": 99, "on_the_dopant_percent": 5.4}, "valence_edge": {"shift_eV": -0.07, "weight_kept_percent": 99, "on_the_dopant_percent": 0.0}, "free_electrons": {"with_the_dopant": {"fermi_level_above_the_conduction_edge_eV": 1.269, "fermi_level_above_the_valence_edge_eV": 3.677, "absorption_edge's_rise_eV": 1.457, "optical_mass_in_electron_masses": 0.481, "unscreened_plasma_energy_eV": 2.07}, "undoped_in_a_uniform_background": {"gap_change_eV": 0.002, "fermi_level_above_the_conduction_edge_eV": 1.288, "absorption_edge's_rise_eV": 1.524, "optical_mass_in_electron_masses": 0.491, "unscreened_plasma_energy_eV": 2.05}, "undoped_with_rigid_bands": {"fermi_level_above_the_conduction_edge_eV": 1.286, "absorption_edge's_rise_eV": 1.52, "optical_mass_in_electron_masses": 0.491, "optical_mass_by_axis": {"across c": 0.529, "along c": 0.429}, "unscreened_plasma_energy_eV": 2.05, "states_at_the_fermi_level_per_eV_cm3": 2.3e+21}, "rigid_bands'_change_with_spin_orbit_coupling": {"fermi_level's_depth_eV": 0.0, "optical_mass_percent": 0}}, "band_at_the_fermi_surface": {"slope_over_the_undoped_band's": 1.02, "with_only_the_seven_nearest_put_down_to_the_array": 1.01, "with_the_array's_own_slowing": 0.95, "weight_kept_percent": 92, "on_the_dopant_percent": 8.2, "mostly_in_its_shell": "s", "on_the_replaced_atom_when_undoped_percent": 2.3}, "scattering_potential_for_electrons_eV_ang3": 87.0, "notes": ["The dopant's effect on the Fermi level's depth is uncertain. Against the uniform background it's -0.02 eV by the sampled k-points, but -0.06 eV by the two cells' own k-meshes, of a depth of 1.27 eV."]}, "TASK, a meta-GGA made for band gaps": {"k_mesh": "4×4×4, shifted off Γ", "spin": "It was run without spin.", "outcome": "Each dopant gives 1 free electron to the host's conduction band, or 1.5×10²¹ cm⁻³.", "undoped_gap_eV": 3.386, "gap_change_eV": -0.09, "conduction_edge": {"shift_eV": -0.16, "weight_kept_percent": 98, "on_the_dopant_percent": 6.7}, "valence_edge": {"shift_eV": -0.07, "weight_kept_percent": 99, "on_the_dopant_percent": 0.0}, "free_electrons": {"with_the_dopant": {"fermi_level_above_the_conduction_edge_eV": 1.174, "fermi_level_above_the_valence_edge_eV": 4.471, "absorption_edge's_rise_eV": 1.326, "optical_mass_in_electron_masses": 0.486, "unscreened_plasma_energy_eV": 2.06}, "undoped_in_a_uniform_background": {"gap_change_eV": -0.013, "fermi_level_above_the_conduction_edge_eV": 1.218, "absorption_edge's_rise_eV": 1.447, "optical_mass_in_electron_masses": 0.499, "unscreened_plasma_energy_eV": 2.03}, "undoped_with_rigid_bands": {"fermi_level_above_the_conduction_edge_eV": 1.215, "absorption_edge's_rise_eV": 1.457, "optical_mass_in_electron_masses": 0.5, "optical_mass_by_axis": {"across c": 0.533, "along c": 0.444}, "unscreened_plasma_energy_eV": 2.03, "states_at_the_fermi_level_per_eV_cm3": 2.4e+21}}, "band_at_the_fermi_surface": {"slope_over_the_undoped_band's": 1.03, "with_only_the_seven_nearest_put_down_to_the_array": 1.01, "with_the_array's_own_slowing": 0.89, "weight_kept_percent": 85, "on_the_dopant_percent": 12.0, "mostly_in_its_shell": "s", "on_the_replaced_atom_when_undoped_percent": 2.4}, "scattering_potential_for_electrons_eV_ang3": 120.0, "notes": ["The dopant's effect on the Fermi level's depth is uncertain. Against the uniform background it's -0.04 eV by the sampled k-points, but -0.10 eV by the two cells' own k-meshes, of a depth of 1.17 eV."]}, "LAK, a meta-GGA made for gaps and bonding": {"k_mesh": "4×4×4, shifted off Γ", "spin": "It was run without spin.", "outcome": "Each dopant gives 1 free electron to the host's conduction band, or 1.5×10²¹ cm⁻³.", "undoped_gap_eV": 2.87, "gap_change_eV": -0.044, "conduction_edge": {"shift_eV": -0.116, "weight_kept_percent": 99, "on_the_dopant_percent": 5.8}, "valence_edge": {"shift_eV": -0.072, "weight_kept_percent": 99, "on_the_dopant_percent": 0.0}, "free_electrons": {"with_the_dopant": {"fermi_level_above_the_conduction_edge_eV": 1.243, "fermi_level_above_the_valence_edge_eV": 4.069, "absorption_edge's_rise_eV": 1.436, "optical_mass_in_electron_masses": 0.479, "unscreened_plasma_energy_eV": 2.07}, "undoped_in_a_uniform_background": {"gap_change_eV": 0.005, "fermi_level_above_the_conduction_edge_eV": 1.265, "absorption_edge's_rise_eV": 1.506, "optical_mass_in_electron_masses": 0.489, "unscreened_plasma_energy_eV": 2.05}, "undoped_with_rigid_bands": {"fermi_level_above_the_conduction_edge_eV": 1.263, "absorption_edge's_rise_eV": 1.499, "optical_mass_in_electron_masses": 0.489, "optical_mass_by_axis": {"across c": 0.527, "along c": 0.429}, "unscreened_plasma_energy_eV": 2.05, "states_at_the_fermi_level_per_eV_cm3": 2.3e+21}}, "band_at_the_fermi_surface": {"slope_over_the_undoped_band's": 1.02, "with_only_the_seven_nearest_put_down_to_the_array": 1.01, "with_the_array's_own_slowing": 0.95, "weight_kept_percent": 92, "on_the_dopant_percent": 8.9, "mostly_in_its_shell": "s", "on_the_replaced_atom_when_undoped_percent": 2.4}, "scattering_potential_for_electrons_eV_ang3": 90.0, "notes": ["The dopant's effect on the Fermi level's depth is uncertain. Against the uniform background it's -0.02 eV by the sampled k-points, but -0.06 eV by the two cells' own k-meshes, of a depth of 1.24 eV."]}, "agreement": "The methods agree on the number of free carriers. At the undoped lattice the gap narrows in HSE06, r²SCAN, TASK and LAK. Against the rigid bands', the optical mass changes by no more than 8% in HSE06, r²SCAN, TASK and LAK."}, "run_times": ["PBEsol relaxation of a doped cell in VASP, 6 runs (72 atoms): 198 to 590 s each on 8 vCPUs (AMD EPYC, Intel Xeon).", "r²SCAN relaxation of a doped cell in VASP, 2 runs (72 atoms): 1,106 to 2,623 s each on 32 vCPUs (AMD EPYC, Intel Xeon).", "r²SCAN bands of the doped cell in VASP (72 atoms): 629 s on 32 vCPUs (Intel Xeon).", "r²SCAN stress of the doped cell in VASP (72 atoms): 831 s on 32 vCPUs (Intel Xeon).", "r²SCAN stress of the undoped cell in VASP (72 atoms): 632 s on 32 vCPUs (Intel Xeon).", "r²SCAN bands of the undoped cell in VASP (72 atoms): 678 s on 32 vCPUs (AMD EPYC).", "r²SCAN bands of the undoped cell with carriers in a uniform background in VASP (72 atoms): 551 s on 32 vCPUs (Intel Xeon).", "TASK bands of the doped cell in VASP (72 atoms): 771 s on 32 vCPUs (AMD EPYC).", "TASK bands of the undoped cell in VASP (72 atoms): 548 s on 32 vCPUs (AMD EPYC).", "TASK bands of the undoped cell with carriers in a uniform background in VASP (72 atoms): 498 s on 32 vCPUs (AMD EPYC).", "LAK bands of the doped cell in VASP (72 atoms): 609 s on 32 vCPUs (AMD EPYC).", "LAK bands of the undoped cell in VASP (72 atoms): 404 s on 32 vCPUs (AMD EPYC).", "LAK bands of the undoped cell with carriers in a uniform background in VASP (72 atoms): 427 s on 32 vCPUs (Intel Xeon).", "HSE06 bands of the doped cell in VASP (72 atoms): 5,246 s on 32 vCPUs (Intel Xeon).", "HSE06 bands of the undoped cell in VASP (72 atoms): 4,300 s on 32 vCPUs (Intel Xeon).", "HSE06 bands of the undoped cell with carriers in a uniform background in VASP (72 atoms): 5,353 s on 32 vCPUs (AMD EPYC)."]}